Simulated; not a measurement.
{"formula": "Hg2Mn2SF6", "space_group": "Fd-3m", "property": "Bader charges", "method": {"name": "r²SCAN+U (U = 1.7 eV on Mn), with Bader's analysis of the density", "program": "our DFT code", "known_error": "In our tests on over 100 crystals, our DFT code's and VASP's mean charges of an element differed by 0.01 e in the median, and by about 0.3 e at most, in perchlorates, where our DFT code's match a calculation with all the electrons."}, "notes": ["A Bader charge is not an oxidation state: in a salt it's usually smaller, and in an alloy it also counts how the atoms share the space.", "Our own script averages the atoms' charges, and gives any maximum of the density on a bond between two like atoms of a non-metal or metalloid to those atoms.", "The values leave out spin–orbit coupling.", "The remaining notes are on the crystal's structure and ground state.", "In our tests on five chlorides and bromides, the gap in r²SCAN with a U was up to 1.5 eV too narrow. We have tested no fluoride, whose gap may be several eV too narrow.", "r²SCAN+U can choose the wrong magnetic order, or give one to a crystal that really has none."], "values": {"mean_charges_e": {"Hg": 0.98, "Mn": 1.65, "S": -0.36, "F": -0.82}, "mean_basin_volumes_Å3": {"Hg": 19.7, "Mn": 10.1, "S": 20.8, "F": 14.4}}, "structure": {"origin_choice": 2, "cell": {"a": 11.013}, "sites": [["Hg", "16c", 0, 0, 0], ["Mn", "16d", 0.5, 0.5, 0.5], ["S", "8a", 0.125, 0.125, 0.125], ["F", "48f", 0.4233, 0.125, 0.125]], "relaxed_in": "r²SCAN+U (U = 1.7 eV on Mn)", "starting_structure": "a measured one from the Crystallography Open Database"}, "ground_state": {"method": "r²SCAN+U", "program": "our DFT code", "energy_above_hull_meV_per_atom": 0, "magnetic_order": "antiferromagnetic"}, "run_times": {"this_property": ["Our DFT code, r²SCAN+U single point with Bader charges (22 atoms, 5×5×5 k-mesh, spin-polarised): 34 s on 16 vCPUs (AMD EPYC)."]}}